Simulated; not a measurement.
{"formula": "Zr5CuBi3", "space_group": "P6_3/mcm", "property": "phonon-limited electrical resistivity", "method": {"name": "Harmonic phonons and their coupling to the electrons by linear response in r²SCAN, without spin–orbit coupling, and then the Boltzmann equation, whose result our own script scales to the converged plasma energy", "program": "dft", "known_error": "In our tests it gave 0.35 to 1.6 times the measured resistivities of 37 compounds, and typically 0.85 times."}, "notes": ["The mesh of phonons stands for a supercell 12 Å wide. The electrons' smearing of 0.4 eV, with which the phonons were calculated, can hide a weak charge-density wave. For the sums over the Fermi surface, the phonons and their coupling were interpolated onto a much denser mesh.", "The resistivity that is given without an axis is the inverse of the conductivity's mean over directions, the mean free path is a mean too, and the plasma energy a root mean square.", "Spin–orbit coupling is left out, which may matter with Bi.", "In our tests on 20 superconductors, λ in r²SCAN was typically 1.5 times the value inferred from experiment."], "caution": "Some of these results are doubtful; see the notes after them.", "structure": {"cell": {"a": 8.778, "c": 5.907}, "sites": [["Zr", "4d", "1/3", "2/3", 0], ["Zr", "6g", 0.2582, 0, 0.25], ["Cu", "2b", 0, 0, 0], ["Bi", "6g", 0.6137, 0, 0.25]], "relaxed_in": "r²SCAN", "starting_structure": "a measured one from the Crystallography Open Database"}, "values": {"resistivity_300K_microohm_cm": 51, "resistivity_by_axis_300K_microohm_cm": {"a": 87, "c": 28}, "resistivity_rise_300K_percent_per_K": 0.35, "resistivity_77K_microohm_cm": 9.1, "resistivity_of_8nm_wire_along_best_of_three_axes_300K_microohm_cm": 38, "current_weighted_mean_free_path_300K_nm": 5.3, "drude_lifetime_300K_fs": 12, "electronic_thermal_conductivity_by_wiedemann_franz_300K_W_per_m_K": 15, "plasma_energy_eV": 2.8, "plasma_energy_by_axis_eV": {"a": 2.1, "c": 3.9}, "root_mean_square_fermi_speed_1e6_m_per_s": 0.38, "states_of_both_spins_at_fermi_level_per_eV_per_atom": 0.46, "electron_phonon_coupling_lambda": 0.32, "transport_electron_phonon_coupling": 0.37, "phonon_energy_below_which_half_of_the_transport_coupling_lies_meV": 13, "phonon_energy_below_which_half_of_the_resistivity_at_77K_lies_meV": 10}, "ground_state": {"method": "r²SCAN", "program": "dft", "energy_above_hull_meV_per_atom": 0, "magnetic_order": "none"}, "notes_on_the_results": {"notes": ["The density of states is averaged over much less than 0.1 eV, and a mean over that range differs from it.", "In μΩ cm, the resistivity is 1207 times the transport coupling, λ_tr, over the square of the plasma energy in eV, times 0.97 for how fully 300 K excites the phonons, and times 0.95 for the rest: the current favours the states that scatter least, and the bands change within kT of the Fermi level. The rise with temperature and the value at 77 K are by Ziman's formula, which at 77 K lay 10 to 80% above the full Boltzmann equation in our tests.", "The wire is a square one along c, the best of three directions at right angles, whose walls scatter every electron diffusely. Wires in other directions may differ: in our two tests on cubic metals, they gave up to 7% more in NiAl, and about twice as much in ReO₃.", "The mean free path isn't scaled to the converged plasma energy, and its convergence with the mesh for the Fermi surface wasn't checked. With an eighth of the points on the mesh for the Fermi surface, the resistivity comes out 3% lower, and changes by up to 3% along single directions, and the wire's differs by 3%. The full mesh's density of states is within 3% of the converged one. The phonons' own mesh wasn't refined."]}, "run_times": {"this_property": ["r²SCAN single point (18 atoms, 36 k-points): 10 s on 4 vCPUs (AMD EPYC).", "r²SCAN single point (18 atoms, 324 k-points): 13 s on 16 vCPUs (Intel Xeon).", "r²SCAN relaxation (18 atoms, 175 k-points, 2 steps): 12 s on 16 vCPUs (Intel Xeon).", "r²SCAN DFPT electron–phonon coupling with its ground state, Boltzmann resistivity and Eliashberg equations (18 atoms, 6×6×6 k-mesh, 2×2×2 q-mesh, 14×14×14 fine k- and q-mesh): 18 min on 60 vCPUs (AMD EPYC).", "Together these used 18 vCPU-hours."]}}